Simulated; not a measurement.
{"formula": "Ni5Ir3", "space_group": "P4/mmm", "property": "magnetocrystalline anisotropy and orbital moments", "method": {"name": "r²SCAN with spin–orbit coupling, in the projected form, by second variation, summed by tetrahedra", "program": "dft", "known_error": "On 20 ferromagnetic metals in our tests, given their measured structures and orders, it had the measured easy direction for 16 and the anisotropy constant within a factor of two for 10, but another order can reverse its sign. r²SCAN has no unique form for spins that can tilt. On 60 random magnets with small cells, in the DFT code but with smearing, older PAW data and coarser k-meshes, the spin–orbit part in its multicollinear form, which we trust less, differed from the projected form's by a median of 21%, and had the other sign for 6. In the projected form, second variation came within 10% of self-consistent runs for 56 of the 58 of those that had both."}, "notes": ["The anisotropy is for 0 K, and includes the dipolar energy. We haven't tested the orbital moments against measurements.", "An element's sites are numbered as they come in the structure.", "The remaining notes are on the crystal's structure and ground state.", "r²SCAN can give a metal moments that are too large, or that the real one lacks, and can choose the wrong order."], "caution": "Some of these results are doubtful; see the notes after them.", "values": {"anisotropy_constant_MJ_per_m3": -0.16, "anisotropy_energy_meV_per_magnetic_atom": -0.02, "easy_plane_at_right_angles_to": "c", "direction_is_clear_of_the_k_point_error": false, "spin_magnetisation_T": 0.46, "orbital_moments_μB": {"spins along c": {"Ni1": 0.074, "Ni2": 0.036, "Ni3": 0.061, "Ir1": 0.017, "Ir2": 0.034}, "spins along [110]": {"Ni1": 0.056, "Ni2": 0.039, "Ni3": 0.056, "Ir1": -0.003, "Ir2": 0.01}}}, "structure": {"cell": {"a": 2.657, "c": 13.689}, "sites": [["Ni", "1a", 0, 0, 0], ["Ni", "2g", 0, 0, 0.2294], ["Ni", "2h", 0.5, 0.5, 0.1137], ["Ir", "1b", 0, 0, 0.5], ["Ir", "2h", 0.5, 0.5, 0.3585]], "relaxed_in": "r²SCAN", "starting_structure": "a calculated one from the Alexandria database"}, "ground_state": {"method": "r²SCAN", "program": "dft", "energy_above_hull_meV_per_atom": 75, "magnetic_order": "ferromagnetic"}, "notes_on_the_results": {"notes": ["Spin–orbit coupling is added to the collinear state by second variation. In r²SCAN the spin moments within atomic spheres are Ni1 0.80, Ni2 0.69, Ni3 0.85, Ir1 −0.08, Ir2 0.17 μB.", "The spins come out lying in the plane at right angles to c. Along c they cost 0.0198 meV per magnetic atom more, so K = −0.164 MJ/m³, to within about 0.112 from the k-points and how they are summed. K is too near its error, so which direction is easier isn't settled.", "In meV per magnetic atom, the energy along [110] less that along c is made of −0.0313 from spin–orbit coupling in second variation with smearing, +0.0163 from removing the smearing and −0.0048 from the dipolar fields between the atoms (without a sample's shape). Half the change in each element's spin–orbit energy is Ni +0.0360, Ir −0.1244. That splits what two elements cause together equally between them, and would add up to the first part if second order were exact. Here the shares add up to −0.0884, which is far from it, so they are at best a rough guide to which element causes the anisotropy.", "Orbital moments are means over a site's atoms, projected on orthogonalised (Löwdin) atomic orbitals, in second variation, and positive where parallel to the atom's spin.", "The anisotropy field 2|K|/M would be 0.89 T, but no field, magnetic hardness or energy product is given as a value, since K's sign isn't settled.", "The elements' parts add up to far more than the first part, as second order isn't enough, so second variation may be far off a self-consistent result.", "The dipolar part is summed over the spin density of the run without spin–orbit coupling. It leaves out each atom's field on itself, taking an atom to be all the points that lie nearest to it. With touching spheres as the atoms, it would be −0.0047 meV per magnetic atom, in place of −0.0048.", "In its projected form, r²SCAN sees the spin density only along the direction that is being tested, so a tilt of the spins away from that direction has no exchange field.", "By the DFT code's own check, second variation's spin–orbit part may be off even in sign, through terms of higher order in the coupling or too coarse a k-mesh.", "The finest k-mesh has 10,800 points. The directions' energies are summed on it by tetrahedra, which have no smearing but converge more slowly with the k-mesh. The density, the spin and orbital moments and the elements' shares have a Gaussian smearing of 0.1 eV. The PAW data and the cutoff, of 627 eV, are the defaults of the DFT code."]}, "run_times": {"this_property": ["r²SCAN single point (8 atoms, 400 k-points, spin-polarised): 29 s on 4 vCPUs (Intel Xeon).", "NumPy and SciPy, dipolar sum over the spin density: 5 s on 4 vCPUs (Intel Xeon).", "r²SCAN single point with force-theorem magnetic anisotropy, continued from the converged state, 2 runs (8 atoms, 400 k-points, spin-polarised): 3.4 min (3,200-point k-mesh for the non-self-consistent bands) and 6.3 min (10,800-point k-mesh for the non-self-consistent bands) on 4 vCPUs (Intel Xeon).", "Together these used 41 vCPU-minutes."]}}